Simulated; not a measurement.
{"formula": "AgAu5Sb", "space_group": "P4/mmm", "property": "relaxed structure and formation energy", "method": {"name": "r²SCAN", "program": "dft", "known_error": "On alloys and other crystals with few anions or none in our tests, it missed measured formation enthalpies by 0.05 eV per atom and volumes by 1.5% on average. Its competing phases and elements may have used any of our builds. Put on one zero, their energies agreed within 0.13 meV per atom in nine of ten, but about one magnetic run in fifty ended in another state."}, "notes": ["A learned potential took the relaxation's first steps, and DFT finished it. No distortion of lower symmetry was looked for, except any that an order of spins or orbitals brings, so the crystal may be unstable against one.", "The values with spin–orbit coupling rest on a further run, with no atom moved. All the others leave it out.", "The hull is built from a list of measured and predicted phases of these elements, in the same method. Most of those were relaxed by a learned potential and then loosely by DFT, which in a few left the potential's cell as it was.", "In our tests the cohesive energies of 22 transition metals missed by 0.4 eV per atom on average, and a compound carries its elements' errors in proportion.", "The states at the Fermi level are averaged over about 0.1 eV.", "A label such as Au1 counts that element's sites, in the structure's order.", "The formation energy is relative to fcc Ag, fcc Au and rhombohedral Sb.", "Our list of phases has no other structure of this formula, so none was compared."], "values": {"formation_energy_eV_per_atom": 0.033, "energy_above_hull_meV_per_atom": 80, "cohesive_energy_eV_per_atom": 3.19, "band_gap_eV": 0.0, "states_at_fermi_level_per_eV_per_atom": 0.39, "unenhanced_sommerfeld_coefficient_mJ_per_K2_per_mol_of_atoms": 0.92, "density_g_per_cm3": 14.67, "volume_Å3_per_atom": 19.64, "magnetic_order": "none", "formation_energy_with_spin_orbit_eV_per_atom": 0.038, "band_gap_with_spin_orbit_eV": 0.0, "states_at_fermi_level_with_spin_orbit_per_eV_per_atom": 0.4, "dimensions_of_bonding": 3, "is_polar": false, "nearest_neighbours_Å": {"Au–Sb": 2.86, "Ag–Au": 2.9}, "neighbours": {"Ag": "12 Au (4 at 2.90 and 8 at 2.93 Å) [cuboctahedron]", "Au1": "4 Ag at 2.90 Å and 8 Au at 2.93 Å [cuboctahedron]", "Au2": "2 Sb at 2.86 Å, 6 Au (4 at 2.90 and 2 at 2.93 Å) and 2 Ag at 2.93 Å", "Sb": "8 Au at 2.86 Å [distorted cube]"}, "lowest_mixture_of_other_formulas": [{"formula": "AgAu3", "space_group": "Pm-3m", "share_of_atoms": 0.4, "formation_energy_eV_per_atom": -0.06, "structure_is_from": "the Materials Project"}, {"formula": "AgAu8", "space_group": "I4/mmm", "share_of_atoms": 0.386, "formation_energy_eV_per_atom": -0.028, "structure_is_from": "Alexandria"}, {"formula": "AuSb2", "space_group": "Pa-3", "share_of_atoms": 0.214, "formation_energy_eV_per_atom": -0.059, "structure_is_from": "the Materials Project"}], "energy_above_that_mixture_meV_per_atom": 80}, "structure": {"cell": {"a": 4.101, "c": 8.173}, "sites": [["Ag", "1a", 0, 0, 0], ["Au", "1c", 0.5, 0.5, 0], ["Au", "4i", 0, 0.5, 0.2553], ["Sb", "1b", 0, 0, 0.5]], "relaxed_in": "r²SCAN", "before_relaxation": {"source": "a calculated one from the Alexandria database", "space_group": "P4/mmm", "cell": {"a": 4.154, "c": 8.206}, "sites": [["Ag", "1a", 0, 0, 0], ["Au", "1c", 0.5, 0.5, 0], ["Au", "4i", 0, 0.5, 0.2558], ["Sb", "1b", 0, 0, 0.5]]}}, "notes_on_the_results": {"notes": ["No lower state came from starting with parallel spins."]}, "run_times": {"relaxation_and_ground_state": ["The learned potential PET-MAD, first guess at the structure, which DFT may not use (7 atoms): 14 s on 4 vCPUs (AMD EPYC).", "r²SCAN single point, 5 runs (7 atoms): from 9 s (216 k-points, light settings) to 19 s (648 k-points) on 4 vCPUs (Intel Xeon), summing to 67 s.", "r²SCAN relaxation (7 atoms, 294 k-points, 7 steps): 24 s on 4 vCPUs (Intel Xeon).", "r²SCAN single point with band energies (7 atoms, 384 k-points, bands at 160 k-points): 22 s on 4 vCPUs (Intel Xeon).", "r²SCAN single point with density of states (7 atoms, 128 k-points, 1,024-point k-mesh for the density of states): 20 s on 4 vCPUs (Intel Xeon).", "r²SCAN+SOC single point with density of states (7 atoms, 128 k-points, 1,024-point k-mesh for the density of states): 23 s on 16 vCPUs (Intel Xeon).", "Together these used 16 vCPU-minutes."]}}